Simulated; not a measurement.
{"formula": "Mg6Se5S", "space_group": "C2/m", "property": "spin–orbit splittings at the band edges", "method": {"name": "r²SCAN with spin–orbit coupling", "program": "dft", "known_error": "In our tests on 11 semiconductors with no atom heavier than tellurium, r²SCAN's split-off energies were typically 5% under the measured ones (in Carrier and Wei, arXiv:cond-mat/0403409), while its gaps are usually too narrow, and its spin splittings have had only one test against measurement (Sakano et al., arXiv:1205.3005)."}, "notes": ["The bands, and so the gap, were made self-consistent with spin–orbit coupling, with no atom moved.", "The crystal has an inversion, which with time reversal keeps every level twofold, so no band's spins are split.", "Coordinates of k are in the reciprocal axes of the conventional cell.", "The remaining notes are on the crystal's structure and ground state.", "The gap in r²SCAN is typically 20 to 30% too narrow, by our tests."], "structure": {"cell": {"a": 6.65, "b": 11.519, "c": 6.647, "beta": 109.48}, "sites": [["Mg", "4i", 0.2573, 0, 0.7465], ["Mg", "8j", 0.2447, 0.3375, 0.7467], ["Se", "2a", 0, 0, 0], ["Se", "4g", 0, 0.3331, 0], ["Se", "4h", 0, 0.1669, 0.5], ["S", "2d", 0, 0.5, 0.5]], "relaxed_in": "r²SCAN", "starting_structure": "a calculated one from the Alexandria database"}, "values": {"r²SCAN_gap_without_the_coupling_eV": 2.58, "r²SCAN_gap_with_the_coupling_eV": 2.46, "valence_top_at": "Γ", "conduction_bottom_at": "zone-boundary point k = (0.5, 0.5, −0.5)", "valence_split_off_energy_eV": 0.37, "valence_spin_splitting_meV": 0, "valence_spin_splitting_coefficient_α_eV_Å": 0, "conduction_spin_splitting_meV": 0, "conduction_spin_splitting_coefficient_α_eV_Å": 0}, "ground_state": {"method": "r²SCAN", "program": "dft", "energy_above_hull_meV_per_atom": 16, "magnetic_order": "none"}, "notes_on_the_results": {"notes": ["Without the coupling, the valence edge at Γ has three levels within 27 meV. With it, the second pair of levels there lies 23 meV lower than the first, and the third 386 meV lower. That fits one threefold level which the crystal field has split, with a split-off energy of 374 meV, though the levels' orbitals weren't examined.", "Without the coupling, the conduction edge isn't a threefold level that lies clear of the other bands, so it gets no split-off energy."]}, "run_times": {"this_property": ["r²SCAN+SOC single point with band energies (12 atoms, 36 k-points, with a search for the band edges): 5.3 min on 16 vCPUs (AMD EPYC)."]}}